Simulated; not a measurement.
{"material": "Mo₀.₂₅W₀.₇₅S₂ on WSeS", "family": "stacked monolayers of transition-metal dichalcogenides", "design": {"first": "WSeS", "second": "Mo0.25W0.75S2"}, "what": "The band offsets of one monolayer on another. The barrier for an electron is the second sheet's conduction edge less the first's, and for a hole the first's valence edge less the second's. Where a sheet's two faces are of different elements, the one named last faces the other sheet. A polar sheet's free structure may be given either way up. No sheet's stability was tested. Structures are Cartesian, in Å.", "method": "Each free sheet is relaxed in r²SCAN+rVV10 within its structure type, after a rough relaxation in PBEsol. Its band edges against the vacuum are HSE06's, with r²SCAN's shift by spin–orbit coupling. A slightly strained common cell, relaxed in r²SCAN+rVV10, adds the dipole that joining makes. It stands for a twisted or incommensurate stack, on which the spacing and binding depend. The sheets' mixing of states and screening of each other are left out, as are excitons, and an alloy is one ordered cell. All is in VASP, without spin polarisation.", "check_against_measurements": {"summary": "Five measured barriers for electrons, all between dichalcogenides of Mo, W or Pt, were missed by 0.07 eV on average, and the difference between two that share a sheet by 0.13 eV, against 0.29 for predicting no change. Three are differences of excitons' energies that neglect their binding, so are probably too small (Baranowski 2017, Catanzaro 2023, Zhao 2024), one is converted from a valence offset (Li 2021, with Goryca 2019's gaps), and the only one from tunnelling spectra was missed by 0.26 eV (Zhang 2025). No polar sheet, no sheet of Zr, Hf or Pd, and no gap or binding energy was checked.", "properties": {"barrier for electrons": {"bar": "missed, with only five measured junctions and four independent changes, where it asks for six of each (their error in a change was 0.13 eV, against 0.29 for predicting none)", "least_change_taken_as_resolved": "0.3 eV"}}, "failed": {"barrier for holes": "an error in a change of 1.12 eV, against a bar of 0.35 and 1.07 for predicting no change, mostly through three doubtful measurements among nine"}}, "caution": "Some of these results are doubtful; see the notes after them.", "first": {"name": "WSeS", "formula": "WSeS", "structure_type": "trigonal prisms, like MoS₂", "edges_against_the_facing_vacuum_eV": {"r2SCAN": {"valence": -5.966, "conduction": -4.127}, "HSE06": {"valence": -6.168, "conduction": -3.981}, "HSE06_with_spin_orbit_shift": {"valence": -5.938, "conduction": -4.034}}, "edges_in_this_cell's_zone": ["K", "K"], "gap_eV": 1.904, "least_direct_gap_eV": 1.904, "vacuum_rise_from_far_to_facing_side_eV": 0.709, "before_relaxing": {"symbols": ["S", "W", "Se"], "cell": [[3.1702, 0.0, 0.0], [-1.5851, 2.745474, 0.0], [0.0, 0.0, 17.387262]], "positions": [[0.0, 1.830316, 7.0], [0.0, 0.0, 8.583144], [0.0, 1.830316, 10.387262]]}, "relaxed": {"symbols": ["S", "W", "Se"], "cell": [[3.237731, 0.0, 0.0], [-1.618866, 2.803957, 0.0], [0.0, 0.0, 17.230382]], "positions": [[-0.0, 1.869305, 7.0], [-0.0, 0.0, 8.529773], [-0.0, 1.869305, 10.230382]]}}, "second": {"name": "Mo0.25W0.75S2", "formula": "MoW3S8", "structure_type": "trigonal prisms, with the metals ordered in a 2×2 cell", "edges_against_the_facing_vacuum_eV": {"r2SCAN": {"valence": -5.96, "conduction": -4.065}, "HSE06": {"valence": -6.17, "conduction": -3.912}, "HSE06_with_spin_orbit_shift": {"valence": -5.996, "conduction": -3.948}}, "edges_in_this_cell's_zone": ["K", "K"], "gap_eV": 2.048, "least_direct_gap_eV": 2.048, "vacuum_rise_from_far_to_facing_side_eV": -0.0, "before_relaxing": {"symbols": ["S", "Mo", "S", "S", "W", "S", "S", "W", "S", "S", "W", "S"], "cell": [[6.3142, 0.0, 0.0], [-3.1571, 5.468258, 0.0], [0.0, 0.0, 17.153204]], "positions": [[-0.0, 1.822753, 7.0], [0.0, 0.0, 8.576602], [-0.0, 1.822753, 10.153204], [-1.57855, 4.556881, 7.0], [-1.57855, 2.734129, 8.576602], [-1.57855, 4.556881, 10.153204], [3.1571, 1.822753, 7.0], [3.1571, 0.0, 8.576602], [3.1571, 1.822753, 10.153204], [1.57855, 4.556881, 7.0], [1.57855, 2.734129, 8.576602], [1.57855, 4.556881, 10.153204]]}, "relaxed": {"symbols": ["S", "Mo", "S", "S", "W", "S", "S", "W", "S", "S", "W", "S"], "cell": [[6.348721, 0.0, 0.0], [-3.17436, 5.498154, 0.0], [0.0, 0.0, 17.122658]], "positions": [[-0.0, 1.835131, 7.0], [-0.0, 0.0, 8.561329], [-0.0, 1.835131, 10.122658], [-1.58509, 4.580588, 7.0], [-1.58176, 2.752206, 8.561329], [-1.58509, 4.580588, 10.122658], [3.17436, 1.832718, 7.002283], [-0.0, 5.491895, 8.561329], [3.17436, 1.832718, 10.120376], [1.58509, 4.580588, 7.0], [1.58176, 2.752206, 8.561329], [1.58509, 4.580588, 10.122658]]}}, "alignment": "type I, with both carriers lowest in WSeS", "barriers_from_first_into_second_eV": {"electron": 0.096, "hole": 0.048}, "stack": {"principal_strains": [[-0.0286, -0.0286], [0.0313, 0.0313]], "spacing_A": 3.378, "rigid_binding_meV_per_A2": 17.76, "rise_of_second_sheet_by_the_dipole_eV": 0.01, "before_relaxing": {"symbols": ["S", "W", "Se", "S", "W", "Se", "S", "W", "Se", "S", "W", "Se", "S", "W", "Se", "S", "W", "Se", "S", "W", "Se", "S", "W", "Se", "S", "W", "Se", "S", "W", "Se", "S", "W", "Se", "S", "W", "Se", "S", "W", "Se", "S", "Mo", "S", "S", "W", "S", "S", "W", "S", "S", "W", "S", "S", "Mo", "S", "S", "W", "S", "S", "W", "S", "S", "W", "S", "S", "Mo", "S", "S", "W", "S", "S", "W", "S", "S", "W", "S"], "cell": [[11.340117, 0.0, 0.0], [-5.670058, 9.820829, 0.0], [0.0, 0.0, 23.75504]], "positions": [[-1.308475, 7.806299, 10.230382], [-2.61695, 9.065381, 8.700609], [-1.308475, 7.806299, 7.0], [1.744634, 7.050851, 10.230382], [0.436159, 8.309932, 8.700609], [1.744634, 7.050851, 7.0], [4.797742, 6.295403, 10.230382], [3.489267, 7.554484, 8.700609], [4.797742, 6.295403, 7.0], [7.850851, 5.539954, 10.230382], [6.542376, 6.799035, 8.700609], [7.850851, 5.539954, 7.0], [-0.436158, 4.784506, 10.230382], [-1.744633, 6.043587, 8.700609], [-0.436158, 4.784506, 7.0], [2.61695, 4.029058, 10.230382], [1.308475, 5.288139, 8.700609], [2.61695, 4.029058, 7.0], [5.670059, 3.273609, 10.230382], [4.361584, 4.53269, 8.700609], [5.670059, 3.273609, 7.0], [8.723167, 2.518161, 10.230382], [7.414692, 3.777242, 8.700609], [8.723167, 2.518161, 7.0], [0.436158, 1.762712, 10.230382], [-0.872317, 3.021794, 8.700609], [0.436158, 1.762712, 7.0], [3.489267, 1.007264, 10.230382], [2.180792, 2.266345, 8.700609], [3.489267, 1.007264, 7.0], [6.542375, 0.251816, 10.230382], [5.2339, 1.510897, 8.700609], [6.542375, 0.251816, 7.0], [3.925426, 9.317196, 10.230382], [8.287009, 0.755448, 8.700609], [3.925426, 9.317196, 7.0], [-4.361583, 8.561748, 10.230382], [0.0, 0.0, 8.700609], [-4.361583, 8.561748, 7.0], [1.256254, 5.07826, 16.75504], [0.31, 6.717219, 15.193711], [1.256254, 5.07826, 13.632382], [4.08755, 3.44361, 16.75504], [3.141802, 5.074825, 15.193711], [4.08755, 3.44361, 13.632382], [-1.580019, 3.44361, 16.752757], [3.141802, 1.812395, 15.193711], [-1.580019, 3.44361, 13.634664], [1.256255, 1.808961, 16.75504], [0.316455, 3.44361, 15.193711], [1.256255, 1.808961, 13.632382], [6.926313, 1.80465, 16.75504], [5.980059, 3.44361, 15.193711], [6.926313, 1.80465, 13.632382], [9.757609, 0.17, 16.75504], [8.811861, 1.801216, 15.193711], [9.757609, 0.17, 13.632382], [4.09004, 0.17, 16.752757], [3.141803, 8.359614, 15.193711], [4.09004, 0.17, 13.634664], [1.256255, 8.35618, 16.75504], [5.986513, 0.17, 15.193711], [1.256255, 8.35618, 13.632382], [-4.413804, 8.351869, 16.75504], [0.31, 0.17, 15.193711], [-4.413804, 8.351869, 13.632382], [-1.582508, 6.71722, 16.75504], [-2.528256, 8.348435, 15.193711], [-1.582508, 6.71722, 13.632382], [4.09004, 6.71722, 16.752757], [-2.528256, 5.086005, 15.193711], [4.09004, 6.71722, 13.634664], [6.926313, 5.08257, 16.75504], [5.986513, 6.71722, 15.193711], [6.926313, 5.08257, 13.632382]]}, "relaxed": {"symbols": ["S", "W", "Se", "S", "W", "Se", "S", "W", "Se", "S", "W", "Se", "S", "W", "Se", "S", "W", "Se", "S", "W", "Se", "S", "W", "Se", "S", "W", "Se", "S", "W", "Se", "S", "W", "Se", "S", "W", "Se", "S", "W", "Se", "S", "Mo", "S", "S", "W", "S", "S", "W", "S", "S", "W", "S", "S", "Mo", "S", "S", "W", "S", "S", "W", "S", "S", "W", "S", "S", "Mo", "S", "S", "W", "S", "S", "W", "S", "S", "W", "S"], "cell": [[11.340117, 0.0, 0.0], [-5.670058, 9.820829, 0.0], [0.0, 0.0, 23.737893]], "positions": [[-1.307549, 7.808049, 10.299083], [-2.616415, 9.06657, 8.735228], [-1.308831, 7.806203, 7.000927], [1.744169, 7.048726, 10.300827], [0.435997, 8.31007, 8.737291], [1.74416, 7.050853, 7.001088], [4.800531, 6.293314, 10.296481], [3.488692, 7.55264, 8.73564], [4.797441, 6.295423, 7.00048], [7.85416, 5.541322, 10.298695], [6.543243, 6.798398, 8.734801], [7.850674, 5.540005, 7.000656], [-0.436255, 4.785754, 10.301727], [-1.744014, 6.044005, 8.736759], [-0.436506, 4.78455, 7.001166], [2.615624, 4.029377, 10.301647], [1.308042, 5.287844, 8.737351], [2.616362, 4.029083, 7.00092], [5.670623, 3.273912, 10.301271], [4.360807, 4.531375, 8.737111], [5.669673, 3.273493, 7.001117], [8.721793, 2.516565, 10.300985], [7.414569, 3.777687, 8.737579], [8.722729, 2.517978, 7.001058], [0.43161, 1.762286, 10.296311], [-0.874126, 3.022466, 8.736601], [0.435635, 1.762542, 7.000577], [3.486466, 1.010393, 10.298623], [2.179356, 2.267251, 8.736301], [3.488742, 1.007195, 7.0008], [6.541084, 0.250845, 10.301887], [5.234033, 1.510881, 8.737767], [6.541945, 0.251537, 7.001032], [3.924659, 9.313031, 10.295189], [8.285537, 0.754893, 8.736841], [3.925055, 9.317149, 7.000414], [-4.361877, 8.563834, 10.291341], [-0.001325, 0.000122, 8.734238], [-4.362082, 8.561733, 7.0], [1.258505, 5.075135, 16.736855], [0.309996, 6.716903, 15.205431], [1.258693, 5.076225, 13.672157], [4.084772, 3.443609, 16.736955], [3.140771, 5.07277, 15.205641], [4.085303, 3.443306, 13.673199], [-1.579212, 3.443832, 16.733519], [3.141971, 1.814193, 15.206282], [-1.578735, 3.444289, 13.676743], [1.25844, 1.811778, 16.737033], [0.319179, 3.444055, 15.205232], [1.262922, 1.812534, 13.677415], [6.928664, 1.801569, 16.736985], [5.979536, 3.443215, 15.206756], [6.928298, 1.80298, 13.672764], [9.755154, 0.170003, 16.73746], [8.811495, 1.80035, 15.206464], [9.75558, 0.174144, 13.67879], [4.0907, 0.169928, 16.733795], [3.140485, 8.362288, 15.206278], [4.092722, 0.168006, 13.679075], [1.25865, 8.358972, 16.736634], [5.989228, 0.169981, 15.205995], [1.257248, 8.361311, 13.673452], [-4.411547, 8.348795, 16.737893], [0.310279, 0.170435, 15.207599], [-4.412199, 8.347602, 13.682563], [-1.585124, 6.717285, 16.737055], [-2.528014, 8.345735, 15.206735], [-1.586398, 6.713964, 13.674637], [4.090726, 6.717317, 16.734065], [-2.529301, 5.087562, 15.205725], [4.087052, 6.719674, 13.680714], [6.928513, 5.085635, 16.736905], [5.987985, 6.716514, 15.206837], [6.925302, 5.08333, 13.67587]]}}, "notes_on_the_results": {"warnings": ["One barrier is too near zero for this method to settle the type of alignment."]}, "run_times": ["r²SCAN+rVV10 relaxation of a free sheet in VASP, on 10×10 k-points (3 atoms): 328 s on 16 vCPUs (Intel Xeon).", "r²SCAN and HSE06 bands of a free sheet in VASP, on 18×18 k-points (3 atoms): 591 s on 16 vCPUs (AMD EPYC).", "r²SCAN bands of a free sheet with spin–orbit coupling in VASP, on 36×36 k-points (3 atoms): 524 s on 16 vCPUs (AMD EPYC).", "r²SCAN+rVV10 relaxation of a free sheet in VASP, on 5×5 k-points (12 atoms): 1,694 s on 16 vCPUs (AMD EPYC).", "r²SCAN and HSE06 bands of a free sheet in VASP, on 6×6 k-points (12 atoms): 238 s on 60 vCPUs (Intel Xeon).", "r²SCAN bands of a free sheet with spin–orbit coupling in VASP, on 6×6 k-points (12 atoms): 165 s on 60 vCPUs (Intel Xeon).", "r²SCAN+rVV10 search for the stack's spacing in VASP, on 2×2 k-points (75 atoms): 484 s on 60 vCPUs (Intel Xeon).", "r²SCAN+rVV10 relaxation of the stack in VASP, on 2×2 k-points (75 atoms): 1,108 s on 60 vCPUs (Intel Xeon).", "r²SCAN+rVV10 energy and dipole of the stack in VASP, on 2×2 k-points (75 atoms): 1,378 s on 60 vCPUs (AMD EPYC).", "r²SCAN+rVV10 energy and dipole of the stack's lower sheet in VASP, on 2×2 k-points (39 atoms): 317 s on 60 vCPUs (AMD EPYC).", "r²SCAN+rVV10 energy and dipole of the stack's upper sheet in VASP, on 2×2 k-points (36 atoms): 298 s on 60 vCPUs (Intel Xeon)."]}